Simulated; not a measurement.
{"film": "amorphous In–Ga–Zn oxide (In:Ga:Zn = 1:1:2)", "defect": "an oxygen vacancy", "method": "Plane-wave PAW DFT in VASP 6.6.1, with the potentials In_d, Ga_d_GW, Zn, O and H, at 450 eV, in a periodic amorphous cell of about 72 metal atoms, made self-consistent at the one k-point (¼, ¼, ¼). Each run begins with a rough one in PBEsol, which in a charged cell gives a BRMIX warning, as it starts from neutral atoms. Every run is a single point at a structure that r²SCAN relaxed in our DFT code, in a cell that a learned potential had quenched. A defect's structure is a minimum from a search about one site. It needn't be the lowest there, nor its charge the stable one. The cell has one defect for about 100 O, and a uniform background cancels any charge. Its O are matched to the perfect film's by the least movement, which also names any vacant site, and a distance from the defect is from the nearest of that site and its H. r²SCAN and LAK are meta-GGAs, and HSE06 is a screened hybrid. A quadrupole coupling, as NMR sees it, is C_Q = eQV_zz/h, where V_zz is the largest principal value in size of the electric field gradient at the nucleus, with the atoms at rest and no spin. η is that tensor's asymmetry, from 0 to 1, and near 1 the sign of C_Q means little. Q is 2.85783 for ²H, −25.58 for ¹⁷O, 772 for ¹¹⁵In, 107 for ⁷¹Ga and 122 for ⁶⁷Zn, in mb (Pyykkö, Mol. Phys. 116, 1328, 2018), the last good to 8%. The cores are frozen, so their polarisation is left out. The atoms described are any H, any hydroxyl's O, the nearest metal to any H on metal and, where electrons are trapped, the nearby metal or pair of metals whose spheres gain most s electrons in r²SCAN. Beside an H, those must also match the metals that hold the electrons in our DFT code. If that leaves no O or no metal, the most changed one is added, which is that within 4 Å whose 1s level the defect moves most, up or down. In, Ga and Zn count as bonded to O within 2.65, 2.35 and 2.5 Å, and to H within 2.45, 2.2 and 2.25, and H to O within 1.3.", "film's_making": "The film is modelled by 8 cubic, periodic and stoichiometric cells of 162 atoms, with no surface and no hydrogen of their own. A learned potential cooled each from a melt, at 30 K/ps from 1,900 to 700 K, at no pressure. Most compositions were cooled more slowly, but those like this one then tend to crystallise. r²SCAN relaxed the cells to zero pressure, though a cube keeps a shear stress of about 1 GPa, and aged them: it put a vacancy (neutral, and +2) or a proton at each O, or a hydride beside each metal atom, relaxed, undid that and relaxed again, and kept any form that was over 0.04 eV lower with no O–O or metal–metal bond. A wider search can still find lower ones. A sputtered or ALD film isn't made so, and its structure may differ.", "known_errors": "Against PySCF's r²SCAN with all electrons in 11 small molecules, the gradients at In, Ga and Zn were on average 10 to 12% too small with the usual potentials, and 2 to 4% with semicore ones, which free the next s and p shells. With either they were about 4% too small at O, and 3% too large at H. In four cells of amorphous InGaZnO₄, semicore potentials raised In's by 10%, Ga's by 9% and Zn's by 4%. No value here is corrected for that. In five defects' cells with the usual potentials, a cutoff of 600 eV or four k-points moved an element's in r²SCAN by under 1% on average. No larger cell was tried, and no second code has repeated a film.", "lab_check": "Against seven measured couplings of Zn, Ga and O in crystalline oxides and hydroxides, r²SCAN's median miss was 20%, which misses our bar of 15%, LAK's 20% and HSE06's 18%. r²SCAN's were 20 to 26% too small at three Ga, 43% at the one Zn, and up to 17% too large at three O. With semicore potentials, which we tried afterwards, its median miss was 18%. We found none at In or H, or in a film.", "series": "Quadrupole couplings: oxygen vacancies in amorphous In–Ga–Zn oxide (In:Ga:Zn = 1:1:2)", "cell": {"name": "cell 8, site 79", "atoms_with_no_defect": "In18 Ga18 Zn36 O90", "side_Å": 12.73, "film's_density_g/cm³": 5.67}, "charge": "+2", "metals_about_the_vacant_site_in_the_perfect_film": "Ga2Zn", "atoms_within_4_Å_of_the_defect_or_described_below,_by_their_numbers_in_this_cell,_xyz_in_Å": "the vacant site: 0.00 0.00 0.00; Zn 68: -1.22 -0.32 2.25; O 91: 0.31 2.35 -1.30; O 152: 0.08 -2.59 -1.28; Ga 31: 1.87 2.19 -0.45; Ga 20: -0.75 -1.47 -2.46; O 131: 0.60 -0.25 -2.94; Zn 63: 2.23 -0.79 -1.94; O 88: -2.59 0.90 1.46; O 159: 2.89 0.74 -0.85; Zn 57: 1.38 -2.84 0.30; O 139: -2.08 -1.88 1.76; O 118: 0.09 0.43 3.32; O 84: -2.51 -1.33 -1.85; O 93: 2.01 2.43 1.35; O 146: 0.46 -2.84 2.03; Zn 64: 0.56 1.71 -3.14; Ga 30: 1.05 2.02 2.91; O 134: 2.86 -2.23 -0.82; In 7: -3.58 0.35 -1.04; O 95: -2.85 2.28 -0.83; Zn 70: 3.72 -0.85 0.46", "about_this_form": ["The film doesn't go back once this defect is undone, so its changes include a lasting rearrangement."], "nuclei": [{"nucleus": "¹⁷O of atom 91", "is": "the most changed O within 4 Å", "neighbours_(and_how_many_O_each_metal_has)": "Ga at 1.79 Å (4 O), Zn at 1.97 Å (4 O), In at 2.06 Å (5 O)", "from_the_defect_Å": 2.7, "in_the_perfect_film": "Ga at 1.81 Å (4 O), Zn at 1.96 Å (4 O), In at 2.02 Å (5 O)", "moved_from_there_Å": 0.48, "in_the_perfect_film_in_r²SCAN": {"C_Q_MHz": 5.34, "η": 0.7}, "C_Q_MHz": {"r²SCAN": 4.62, "LAK": 4.27, "HSE06": 4.78}, "η": {"r²SCAN": 0.24, "LAK": 0.23, "HSE06": 0.27}}, {"nucleus": "⁶⁷Zn of atom 68", "is": "the most changed metal within 4 Å", "neighbours": "O at 1.84, 1.85 and 1.99 Å; nearest metal Ga at 2.96 Å", "from_the_defect_Å": 2.58, "in_the_perfect_film": "O at 1.90, 1.91, 1.99 and 2.03 Å; nearest metal Ga at 3.22 Å", "moved_from_there_Å": 0.6, "in_the_perfect_film_in_r²SCAN": {"C_Q_MHz": -17.5, "η": 0.55}, "C_Q_MHz": {"r²SCAN": 50.6, "LAK": 51.3, "HSE06": 51.5}, "η": {"r²SCAN": 0.64, "LAK": 0.62, "HSE06": 0.7}}], "other_atoms_within_4_Å": {"columns": "the atom (and its neighbours), its distance from the defect in Å, C_Q in MHz in the perfect film in r²SCAN, the same here in r²SCAN, LAK and HSE06, and η here in r²SCAN", "rows": ["O 152 (GaZn2) 2.89 4.42 5.27 4.88 5.46 0.91", "Ga 31 (4 O) 2.91 9.6 35.2 35.3 36.4 0.43", "Ga 20 (4 O) 2.97 10.5 23.7 23.6 24.4 0.12", "O 131 (GaZn3) 3.01 -3.43 -2.84 -2.74 -2.94 0.51", "Zn 63 (4 O) 3.06 14.0 -14.7 -15.0 -15.4 0.42", "O 88 (Ga2Zn) 3.10 3.90 3.95 3.77 4.11 0.44", "O 159 (GaZn3) 3.10 2.67 -3.17 3.02 -3.35 1.00", "Zn 57 (5 O) 3.17 28.3 -27.7 -28.1 -28.5 0.89", "O 139 (GaZn2) 3.31 4.42 4.37 3.90 4.60 0.45", "O 118 (Ga2Zn) 3.35 5.28 5.62 5.23 5.82 0.34", "O 84 (InGa2) 3.39 6.50 6.74 6.34 6.98 0.21", "O 93 (Ga2Zn) 3.43 5.84 6.31 5.90 6.51 0.73", "O 146 (Ga2Zn) 3.52 4.82 4.72 4.36 4.91 0.59", "Zn 64 (4 O) 3.62 -10.6 -8.7 -8.8 -9.0 0.29", "Ga 30 (4 O) 3.70 20.0 -21.5 -21.5 -22.3 0.92", "O 134 (Zn4) 3.72 -2.64 -2.64 -2.54 -2.70 0.31", "In 7 (4 O) 3.74 -251 267 260 283 0.87", "O 95 (InGaZn) 3.74 -3.67 4.22 3.86 4.43 0.64", "Zn 70 (5 O) 3.84 27.1 29.6 30.3 29.9 0.79"]}, "run_times": ["r²SCAN ground state, with core levels and field gradients, in VASP, 2 runs (161 to 162 atoms): 639 to 724 s each on 16 vCPUs (AMD EPYC).", "LAK ground state, with core levels and field gradients, in VASP (161 atoms): 843 s on 16 vCPUs (Intel Xeon).", "HSE06 ground state, with core levels and field gradients, in VASP (161 atoms): 2,119 s on 16 vCPUs (Intel Xeon)."]}